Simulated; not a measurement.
{"formula": "C25H28N2O12S2", "space_group": "P1", "property": "refractive index and optical absorption", "method": {"name": "r²SCAN+rVV10 by independent particles, moved to HSE06's gap, without excitons, local fields, phonons or spin–orbit coupling", "program": "dft", "known_error": "In our tests on three crystals of molecules or rare-gas atoms the refractive index was 6 to 9% too high, partly because their relaxed cells are denser than the measured ones."}, "notes": ["Local fields, which are strong in a molecule or a molecular ion, would lower the index most along its bonds, and can halve the birefringence, though they hardly changed a carbonate's.", "The onsets rest on HSE06's gap, which is too narrow in such crystals, and leave out excitons, which lower a real edge and so take back much of that error, or reverse it. In our two tests, that gap lay 0.3 and 0.4 eV above the measured edge of absorption.", "Coordinates of k are in the reciprocal axes of the conventional cell.", "The remaining notes are on the crystal's structure and ground state.", "In a crystal of molecules, the gap in r²SCAN+rVV10 was typically 35 to 45% narrower than by G₀W₀ in our tests."], "values": {"refractive_index_at_long_wavelengths": 1.75, "electronic_permittivity": 3.08, "refractive_index_at_589_nm": 1.83, "refractive_index_at_589_nm_by_polarisation": {"at 26° from a": 1.54, "at 41° from b": 1.8, "at 47° from c": 2.09}, "birefringence_at_long_wavelengths": 0.43, "birefringence_at_589_nm": 0.552, "abbe_number": 12, "onset_of_direct_absorption_at_1_per_μm_eV": 3.47, "onset_above_band_gap_eV": 0.04, "onset_of_direct_absorption_at_10_per_μm_eV": 3.67, "direct_absorption_at_589_nm_per_μm": 0, "efficiency_of_an_ideal_solar_cell_0.5_μm_thick_by_direct_absorption_percent": 1.4}, "structure": {"cell": {"a": 7.176, "b": 8.113, "c": 11.401, "alpha": 87.49, "beta": 84.78, "gamma": 84.92}, "sites": [["C", "1a", 0, 0, 0], ["C", "1a", -0.0078, 0.2484, 0.1283], ["C", "1a", 0.0334, 0.1529, 0.552], ["C", "1a", 0.106, 0.0925, 0.0842], ["C", "1a", 0.1206, 0.8494, 0.9529], ["C", "1a", 0.2388, 0.7672, 0.4032], ["C", "1a", 0.2451, 0.5147, 0.2846], ["C", "1a", 0.3247, 0.4641, 0.7975], ["C", "1a", 0.3571, 0.6131, 0.3602], ["C", "1a", 0.379, 0.3091, 0.7378], ["C", "1a", 0.4777, 0.3038, 0.632], ["C", "1a", 0.506, -0.0035, 0.6176], ["C", "1a", 0.5353, 0.1542, 0.5678], ["C", "1a", 0.5631, 0.8558, 0.5552], ["C", "1a", 0.6243, 0.1674, 0.4533], ["C", "1a", 0.6502, 0.8723, 0.4415], ["C", "1a", 0.6808, 0.0273, 0.3898], ["C", "1a", 0.6699, 0.5838, 0.9599], ["C", "1a", 0.706, 0.7391, 0.911], ["C", "1a", 0.7265, 0.4451, 0.8949], ["C", "1a", 0.7987, 0.7575, 0.7989], ["C", "1a", 0.8215, 0.46, 0.7823], ["C", "1a", 0.8563, 0.6181, 0.7354], ["C", "1a", 0.8797, 0.3114, 0.7174], ["C", "1a", 0.9784, 0.3075, 0.6116], ["H", "1a", 0.0732, 0.8525, 0.5323], ["H", "1a", 0.056, 0.2965, 0.2014], ["H", "1a", 0.1158, 0.4822, 0.3342], ["H", "1a", 0.1408, 0.007, 0.1573], ["H", "1a", 0.1625, 0.0679, 0.4093], ["H", "1a", 0.2087, 0.5872, 0.2058], ["H", "1a", 0.2392, 0.1232, 0.0379], ["H", "1a", 0.2005, 0.5477, 0.9419], ["H", "1a", 0.2811, 0.7687, 0.8206], ["H", "1a", 0.3297, 0.4014, 0.2594], ["H", "1a", 0.3356, 0.1987, 0.7856], ["H", "1a", 0.3952, 0.5373, 0.4371], ["H", "1a", 0.4413, 0.9834, 0.7066], ["H", "1a", 0.507, 0.7408, 0.224], ["H", "1a", 0.5203, 0.4193, 0.5903], ["H", "1a", 0.5412, 0.7347, 0.5953], ["H", "1a", 0.5973, 0.5719, 0.047], ["H", "1a", 0.6519, 0.2888, 0.4155], ["H", "1a", 0.6952, 0.3234, 0.9302], ["H", "1a", 0.7495, 0.0375, 0.3015], ["H", "1a", 0.8244, 0.8791, 0.761], ["H", "1a", 0.8383, 0.1952, 0.7586], ["H", "1a", 0.8493, 0.8625, 0.1302], ["H", "1a", 0.8486, 0.2238, 0.1595], ["H", "1a", 0.9267, 0.6324, 0.648], ["H", "1a", 0.9631, 0.0826, 0.9259], ["H", "1a", 0.9852, 0.345, 0.0589], ["H", "1a", 1.0211, 0.4185, 0.5643], ["O", "1a", 0.122, 0.1768, 0.447], ["O", "1a", 0.1197, 0.7143, 0.0055], ["O", "1a", 0.1334, 0.742, 0.501], ["O", "1a", 0.2207, 0.8776, 0.8532], ["O", "1a", 0.2451, 0.9008, 0.349], ["O", "1a", 0.2392, 0.4391, 0.9034], ["O", "1a", 0.3538, 0.6032, 0.7547], ["O", "1a", 0.5019, 0.8772, 0.0854], ["O", "1a", 0.6142, 0.0551, 0.9138], ["O", "1a", 0.7443, 0.5567, 0.4424], ["O", "1a", 0.8547, 0.7302, 0.2682], ["O", "1a", 1.0015, 0.0143, 0.5949], ["N", "1a", 0.5292, 0.6557, 0.2916], ["N", "1a", 0.8273, 0.9496, 0.0639], ["S", "1a", 0.6463, 0.9163, 0.9946], ["S", "1a", 0.7108, 0.6932, 0.3599]], "relaxed_in": "r²SCAN+rVV10", "starting_structure": "a measured one from the Crystallography Open Database"}, "ground_state": {"method": "r²SCAN+rVV10", "program": "dft", "energy_above_hull_meV_per_atom": 206, "magnetic_order": "none"}, "notes_on_the_results": {"notes": ["Every transition is moved up by 0.73 eV, which makes the least direct gap 3.46 eV, as in HSE06. The band gap in HSE06 is 3.43 eV, and without phonons nothing is absorbed between the two.", "The transition across r²SCAN+rVV10's least direct gap, at the zone-boundary point k = (0.5, 0, 0.5), is forbidden or nearly so: its Kane energy 2|p|²/m is under 0.01 eV. The first transition at that point whose mean Kane energy is 1 eV or more lies 0.39 eV higher.", "Some polarisation reaches 1 per μm at 3.46 eV, and at 4.38 eV all of them do, a spread of 0.93 eV. The first polarisation lies at 29° from a and the last at 42° from c, 71° apart.", "Up to 10 eV, the mean ε₂, smoothed by 0.1 eV, has peaks of 6.8 at 3.9 eV, 1.1 at 4.5 eV, 2.1 at 6.0 eV and 1.6 at 7.9 eV."]}, "run_times": {"this_property": ["HSE06 single point with band energies (69 atoms, 18 k-points, bands at 6 k-points): 75 s on 32 vCPUs (Intel Xeon).", "r²SCAN+rVV10 single point with independent-particle optics (69 atoms, 24 k-points, 273 bands, k·p interpolation between the k-points): 3.3 min on 16 vCPUs (Intel Xeon).", "r²SCAN+rVV10 single point with independent-particle optics (69 atoms, 24 k-points, 1 k-point for the optics, 96 empty bands): 96 s on 16 vCPUs (Intel Xeon).", "Together these used 2.0 vCPU-hours."]}}